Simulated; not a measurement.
{"material": "amorphous SiO₂/largely crystalline HfO₂ with an oxide layer of 75% Th and 25% Ba", "family": "dipole layers between amorphous silica and largely crystalline hafnia", "design": {"dopant": "Th", "codopant": "Ba", "share": 25}, "added_cations_1e14_per_cm2": {"Ba": 1.81, "Th": 5.44}, "method": "Learned potentials made this structure. NEP89 quenched the two films, and PET-MAD relaxed them, and then, with every mass set to 25 u, melted the middle of the stack at 5000 K, held it at 3200 K for 4.5 ps, cooled it to 1400 K in 9 ps and then to 100 K, and relaxed it. r²SCAN at 500 eV (PAW, Γ point, dipole correction) then relaxed it for up to 12 steps, towards 0.12 eV/Å. Atoms tagged 0 stayed where the potentials put them, and those tagged 2 moved as one body. The undoped stacks' and crystalline oxides' values were calculated beforehand in the DFT code, with the same PAW files. A threshold shift is the vacuum step of a blank, which is the same stack with a layer of HfO₂, less this stack's.", "check_against_measurements": "This method missed its check: for six elements, differences between mean shifts were 0.32 V off, where 0.25 was allowed and predicting no change gives 0.44. That supports a large change's direction, and not its size. The other quantities are unchecked. No measured shift was compared for Ba. No measured shift was compared for Th.", "limits": "There is no silicon channel, gate metal or fixed charge, and the layer was put at the interface by hand. The potentials have no explicit long-range electrostatics. PET-MAD's energies favour large dipoles more than r²SCAN's do, so it probably exaggerates differences between layers. The slab's free faces can set its gap. The melt's height is fixed by an assumed volume for each oxide, which the added thickness mostly repeats.", "note": "This is one small glass. Its step scatters from glass to glass by 0.6 to 1.2 V, depending on the layer, so only the mean of many is a prediction. A state's shares are as the DFT code divides it among the atoms, and another division would give other shares.", "zero_of_the_shifts": "The blank only adds HfO₂ to HfO₂, which should shift nothing, yet its vacuum step lies 0.26 ± 0.05 V from that of the stack with no layer, for an unknown cause. So the zero of these shifts is unsure by about that much, and those from the blank were mostly more negative than the measured ones.", "threshold_shift_of_all_cells_V": {"mean": -0.793, "standard_error": 0.072, "cells": 128, "mean_from_the_stack_with_no_layer": -0.529}, "r2SCAN": {"vacuum_step_hafnia_less_silica_eV": -1.006, "slab_gap_eV": 3.999, "highest_filled_state_shares": {"O": 0.92, "Si": 0.04, "Hf": 0.0, "Th": 0.0, "Ba": 0.04}, "lowest_empty_state_shares": {"O": 0.4, "Si": 0.0, "Hf": 0.54, "Th": 0.06, "Ba": 0.0}, "threshold_shift_V": -0.671, "largest_force_left_eV_per_angstrom": 0.064, "dopants": {"Ba": {"effective_coordination_number": 5.62, "oxygen_bond_angstrom": 2.738, "share_of_its_oxygens_on_Si": 0.83, "share_of_its_oxygens_on_Hf": 0.25}, "Th": {"effective_coordination_number": 5.96, "oxygen_bond_angstrom": 2.363, "share_of_its_oxygens_on_Si": 0.29, "share_of_its_oxygens_on_Hf": 0.75}}, "Si_O_Si_bridges": 42, "oxygens_on_one_Si": 12, "O_O_bonds": 0}, "structure_from_the_learned_potentials": {"cell_angstrom": [10.5, 10.5, 30.0], "elements": "O O O O Si O O Si Si Si O O Si O O O O Si Si O O O O O Si Si O Si O O O O O Si Si Si O Si Si Si Si O O O O O O Si O O O O O O O O O O Si Si Si O O Si O O Si O O O Si O O O Hf O O Hf O O O Hf O O Hf O Hf Hf O O O O Hf Hf Hf O O O Hf Hf O O O O O O O Hf Hf Hf Hf O O Hf Hf O O O O Hf O O Hf Hf O Hf O Hf O O O Hf O O O O O O Hf O O O O O Th O Th O O Ba O O Ba Th O O O O Th Th O Th O O O O", "tags": "0100101111100111011011101001101010000000011100100110101000010000011011102121121212222122211211122112222222111111122211111211211212121212222212111111111111111111111111", "positions_angstrom": [[6.782, 2.084, 7.567], [8.747, 8.559, 10.948], [2.41, 1.189, 8.365], [6.141, 0.869, 5.328], [0.48, 7.0, 11.862], [6.708, 7.78, 6.596], [4.346, 7.794, 12.448], [9.871, 9.656, 11.421], [9.631, 5.291, 9.74], [4.07, 8.251, 14.028], [2.195, 3.7, 11.9], [4.824, 8.987, 5.449], [7.979, 6.825, 7.014], [4.479, 2.285, 12.159], [4.722, 6.003, 10.165], [0.156, 6.334, 10.448], [10.348, 5.186, 8.25], [2.842, 0.258, 9.69], [7.878, 7.708, 9.851], [9.706, 1.882, 7.97], [2.456, 1.355, 10.823], [9.886, 6.323, 17.033], [8.105, 6.084, 10.106], [5.014, 4.557, 7.765], [5.76, 9.997, 10.753], [10.426, 5.354, 6.634], [1.465, 5.712, 6.182], [2.622, 4.987, 12.784], [2.053, 9.383, 9.43], [2.702, 5.34, 8.46], [9.334, 3.894, 10.401], [10.083, 3.88, 6.078], [2.279, 4.791, 14.337], [9.359, 0.531, 8.804], [7.016, 2.098, 5.955], [4.957, 0.007, 6.056], [5.346, 5.989, 5.506], [6.513, 0.741, 8.425], [1.21, 9.049, 8.088], [5.143, 7.518, 6.116], [9.977, 2.309, 6.424], [6.45, 8.59, 10.09], [9.571, 10.204, 12.922], [1.921, 6.374, 12.322], [9.336, 6.486, 6.139], [7.905, 10.429, 8.443], [4.228, 10.095, 10.232], [2.366, 6.455, 7.333], [0.948, 1.643, 6.089], [2.589, 7.995, 14.624], [6.278, 0.921, 10.005], [7.331, 5.355, 7.204], [10.0, 6.594, 13.08], [8.602, 1.874, 5.615], [3.969, 3.493, 9.915], [1.222, 7.476, 7.878], [6.362, 3.542, 5.555], [3.753, 7.246, 6.979], [2.174, 0.802, 6.769], [4.969, 6.399, 11.799], [5.979, 4.816, 6.484], [10.334, 9.829, 8.363], [5.356, 10.391, 7.654], [4.13, 4.898, 9.081], [1.809, 9.721, 6.741], [4.222, 9.885, 14.275], [3.26, 2.719, 11.181], [3.577, 0.885, 5.948], [9.682, 0.468, 10.439], [6.504, 6.285, 12.172], [9.984, 10.047, 14.514], [8.545, 7.534, 8.334], [7.581, 5.538, 22.846], [9.316, 0.639, 21.143], [2.329, 6.657, 23.142], [2.521, 6.545, 21.041], [7.692, 5.018, 16.5], [9.331, 1.405, 23.144], [3.888, 8.683, 17.21], [7.579, 8.064, 22.654], [4.15, 6.702, 19.044], [4.079, 4.073, 24.242], [4.071, 2.816, 22.659], [5.829, 8.029, 24.605], [2.329, 1.408, 23.144], [9.263, 6.027, 21.037], [5.831, 6.655, 23.137], [4.078, 9.322, 24.24], [2.332, 5.223, 24.672], [1.137, 9.259, 17.526], [8.046, 3.824, 19.368], [0.576, 8.063, 22.656], [7.526, 10.273, 20.606], [9.487, 4.294, 17.392], [1.741, 2.615, 19.392], [5.832, 5.221, 24.666], [0.577, 2.814, 22.661], [5.65, 6.461, 21.098], [5.069, 1.2, 13.674], [5.83, 1.406, 23.142], [9.33, 2.778, 24.614], [2.327, 8.03, 24.612], [5.829, 10.47, 24.669], [2.33, 10.472, 24.67], [4.079, 0.291, 22.85], [7.579, 2.813, 22.658], [5.044, 4.813, 16.197], [8.908, 7.515, 18.287], [6.594, 3.412, 16.112], [7.374, 5.303, 20.572], [4.381, 8.125, 20.56], [2.319, 6.212, 16.888], [3.3, 3.992, 18.735], [0.579, 9.319, 24.241], [7.58, 9.318, 24.239], [9.33, 10.468, 24.67], [5.66, 2.554, 17.627], [2.737, 9.023, 19.886], [5.685, 4.03, 20.425], [6.544, 2.487, 19.365], [6.156, 1.254, 20.954], [7.58, 0.289, 22.852], [0.681, 5.564, 20.519], [3.881, 4.978, 20.401], [9.329, 8.027, 24.608], [2.307, 7.748, 18.185], [2.122, 4.089, 20.883], [7.581, 4.072, 24.239], [6.005, 9.051, 20.148], [9.329, 5.221, 24.668], [7.596, 8.19, 16.98], [0.58, 4.07, 24.245], [2.081, 1.263, 20.847], [5.828, 2.781, 24.61], [0.231, 1.245, 18.873], [0.58, 0.287, 22.851], [0.582, 5.536, 22.852], [2.328, 2.78, 24.616], [9.332, 6.655, 23.139], [4.071, 8.066, 22.656], [0.556, 7.152, 19.289], [4.079, 5.54, 22.851], [10.181, 8.492, 14.9], [7.38, 6.478, 18.981], [9.237, 0.472, 17.373], [6.029, 10.263, 12.316], [0.668, 10.029, 20.411], [8.635, 0.001, 15.304], [0.707, 0.417, 15.124], [7.651, 8.007, 13.658], [0.279, 4.169, 19.085], [3.76, 1.857, 15.108], [7.155, 3.84, 11.399], [5.656, 6.959, 17.023], [8.483, 2.555, 16.865], [4.211, 5.168, 12.568], [0.534, 4.061, 16.234], [2.444, 1.822, 17.579], [0.797, 6.529, 15.124], [2.693, 10.471, 16.156], [0.643, 8.643, 11.636], [2.945, 3.804, 16.403], [7.56, 0.784, 18.86], [5.289, 7.572, 14.904], [9.102, 9.251, 19.319], [6.479, 2.391, 14.377]]}, "structure_after_r2SCAN": {"cell_angstrom": [10.5, 10.5, 30.0], "elements": "O O O O Si O O Si Si Si O O Si O O O O Si Si O O O O O Si Si O Si O O O O O Si Si Si O Si Si Si Si O O O O O O Si O O O O O O O O O O Si Si Si O O Si O O Si O O O Si O O O Hf O O Hf O O O Hf O O Hf O Hf Hf O O O O Hf Hf Hf O O O Hf Hf O O O O O O O Hf Hf Hf Hf O O Hf Hf O O O O Hf O O Hf Hf O Hf O Hf O O O Hf O O O O O O Hf O O O O O Th O Th O O Ba O O Ba Th O O O O Th Th O Th O O O O", "tags": "0100101111100111011011101001101010000000011100100110101000010000011011102121121212222122211211122112222222111111122211111211211212121212222212111111111111111111111111", "positions_angstrom": [[6.782, 2.084, 7.567], [8.707, 8.562, 10.926], [2.41, 1.189, 8.365], [6.141, 0.869, 5.328], [0.436, 7.0, 11.802], [6.708, 7.78, 6.596], [4.271, 7.788, 12.344], [9.839, 9.649, 11.382], [9.574, 5.277, 9.718], [3.964, 8.224, 13.918], [2.143, 3.702, 11.826], [4.824, 8.987, 5.449], [7.979, 6.825, 7.014], [4.43, 2.276, 12.112], [4.72, 6.005, 10.139], [0.087, 6.348, 10.396], [10.348, 5.186, 8.25], [2.832, 0.255, 9.687], [7.848, 7.696, 9.84], [9.706, 1.882, 7.97], [2.407, 1.344, 10.81], [9.748, 6.237, 16.882], [8.052, 6.073, 10.087], [5.014, 4.557, 7.765], [5.748, 9.983, 10.734], [10.426, 5.354, 6.634], [1.465, 5.712, 6.182], [2.571, 4.985, 12.712], [2.062, 9.373, 9.42], [2.702, 5.34, 8.46], [9.282, 3.877, 10.37], [10.083, 3.88, 6.078], [2.198, 4.784, 14.254], [9.359, 0.531, 8.804], [7.016, 2.098, 5.955], [4.957, 0.007, 6.056], [5.346, 5.989, 5.506], [6.513, 0.741, 8.425], [1.21, 9.049, 8.088], [5.143, 7.518, 6.116], [9.977, 2.309, 6.424], [6.419, 8.576, 10.057], [9.54, 10.236, 12.856], [1.879, 6.368, 12.237], [9.336, 6.486, 6.139], [7.905, 10.429, 8.443], [4.217, 10.108, 10.229], [2.366, 6.455, 7.333], [0.948, 1.643, 6.089], [2.464, 8.018, 14.503], [6.273, 0.91, 10.002], [7.331, 5.355, 7.204], [9.95, 6.57, 13.01], [8.602, 1.874, 5.615], [3.941, 3.481, 9.88], [1.222, 7.476, 7.878], [6.362, 3.542, 5.555], [3.753, 7.246, 6.979], [2.174, 0.802, 6.769], [4.939, 6.386, 11.766], [5.979, 4.816, 6.484], [10.334, 9.829, 8.363], [5.356, 10.391, 7.654], [4.13, 4.898, 9.081], [1.809, 9.721, 6.741], [4.158, 9.839, 14.201], [3.216, 2.714, 11.133], [3.577, 0.885, 5.948], [9.674, 0.475, 10.423], [6.462, 6.268, 12.174], [9.851, 10.04, 14.447], [8.545, 7.534, 8.334], [7.354, 5.322, 22.697], [9.093, 0.444, 21.003], [2.102, 6.441, 22.994], [2.3, 6.364, 20.897], [7.583, 4.932, 16.295], [9.104, 1.19, 22.995], [3.733, 8.573, 17.128], [7.352, 7.848, 22.505], [3.944, 6.551, 18.922], [3.852, 3.858, 24.094], [3.844, 2.601, 22.511], [5.602, 7.814, 24.457], [2.102, 1.192, 22.995], [9.044, 5.862, 20.878], [5.604, 6.44, 22.989], [3.852, 9.107, 24.092], [2.105, 5.007, 24.524], [1.017, 9.077, 17.35], [7.802, 3.653, 19.242], [0.349, 7.848, 22.508], [7.304, 10.12, 20.439], [9.368, 4.194, 17.187], [1.538, 2.444, 19.266], [5.606, 5.006, 24.517], [0.35, 2.598, 22.513], [5.426, 6.286, 20.951], [4.986, 1.165, 13.608], [5.603, 1.19, 22.994], [9.103, 2.563, 24.465], [2.1, 7.814, 24.463], [5.602, 10.254, 24.52], [2.104, 10.256, 24.521], [3.852, 0.075, 22.702], [7.352, 2.598, 22.51], [4.901, 4.72, 16.125], [8.695, 7.375, 18.128], [6.468, 3.341, 16.003], [7.156, 5.147, 20.407], [4.196, 7.96, 20.434], [2.209, 6.101, 16.755], [3.105, 3.832, 18.618], [0.352, 9.103, 24.092], [7.353, 9.102, 24.09], [9.103, 10.253, 24.522], [5.498, 2.423, 17.47], [2.543, 8.857, 19.78], [5.46, 3.869, 20.308], [6.297, 2.335, 19.244], [5.909, 1.055, 20.81], [7.353, 0.073, 22.703], [0.462, 5.402, 20.368], [3.661, 4.809, 20.278], [9.102, 7.811, 24.46], [2.134, 7.599, 18.091], [1.893, 3.911, 20.751], [7.354, 3.856, 24.09], [5.819, 8.858, 19.968], [9.102, 5.005, 24.519], [7.42, 8.07, 16.823], [0.353, 3.855, 24.097], [1.873, 1.074, 20.715], [5.602, 2.566, 24.462], [0.056, 1.054, 18.76], [0.353, 0.072, 22.702], [0.355, 5.32, 22.704], [2.101, 2.565, 24.467], [9.105, 6.439, 22.99], [3.844, 7.85, 22.508], [0.366, 7.022, 19.173], [3.852, 5.324, 22.702], [10.055, 8.488, 14.83], [7.175, 6.318, 18.812], [9.041, 0.384, 17.243], [6.009, 10.23, 12.298], [0.457, 9.835, 20.296], [8.437, -0.06, 15.156], [0.52, 0.417, 15.14], [7.547, 8.014, 13.69], [0.073, 4.018, 18.919], [3.645, 1.787, 15.008], [7.182, 3.799, 11.573], [5.434, 6.854, 16.912], [8.335, 2.468, 16.724], [4.165, 5.16, 12.528], [0.403, 3.96, 16.059], [2.272, 1.678, 17.455], [0.706, 6.525, 15.029], [2.554, 10.338, 16.067], [0.609, 8.639, 11.593], [2.813, 3.679, 16.29], [7.353, 0.66, 18.724], [5.128, 7.475, 14.794], [8.914, 9.106, 19.153], [6.401, 2.387, 14.24]]}, "run_times": ["melt and quench of 2 cells with the learned potential PET-MAD, 64 runs (166 atoms): 2,287 to 4,981 s each on 4 vCPUs (AMD EPYC, Intel Xeon).", "r²SCAN relaxation, 128 runs (166 atoms): 161 to 1,592 s each on 16 vCPUs (AMD EPYC, Intel Xeon).", "HSE06 single point, 4 runs (166 atoms): 442 to 631 s each on 16 vCPUs (AMD EPYC)."]}